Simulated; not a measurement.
{"formula": "KNpTaO6", "space_group": "Imma", "property": "magnetic ground state among collinear orders", "method": {"name": "r²SCAN", "program": "dft", "known_error": "On compounds of Ce, Yb and the actinides in our tests, it told rightly whether a magnet has a net moment or is an antiferromagnet in 29 of 41, and gave moments to 30 of 43 that have no magnetic order."}, "notes": ["The moments are spins alone, and a site's is that within a sphere whose radius is about 0.4 of its atom's shortest bond.", "A label such as O3 counts that element's sites, in the structure's order.", "The values with spin–orbit coupling rest on a further run, with no atom moved and the spins started along c. All the others leave it out. A small change in an actinide's spin doesn't show that the coupling matters little.", "A partly filled 5f shell has several states in r²SCAN, and a calculation can end in one that is up to 0.1 eV per atom above the lowest, with another gap and another ranking of the magnetic orders.", "The moments on neptunium are the spins alone, without the orbital moment, which opposes the spin and is usually as large or larger. The real moments on neptunium, and their order, may be quite different, or they may vanish.", "r²SCAN puts the filled 5f levels of neptunium too high and the empty ones too low, so the real gap may be much wider than r²SCAN's, as it was by 1.5 to 2 eV in our tests of three dioxides.", "With spin–orbit coupling a gap in r²SCAN is usually too narrow, so it needn't be nearer the real one than the gap without."], "caution": "Some of these results are doubtful; see the notes after them.", "values": {"magnetic_order": "antiferromagnetic", "kind_of_order_is_decided_in_this_method": true, "net_moment_μB_per_formula_unit": 0.0, "site_moments_μB": {"Np": [1.02, -1.02], "O3": [0.04, -0.04]}, "with_spin_orbit": {"sizes_of_spin_moments_μB": {"Np": 0.94}}, "without_it_on_the_same_k_points": {"sizes_of_spin_moments_μB": {"Np": 1.02}}, "list_of_orders": [{"order": "the ground state's order (spins opposed in all of the Np–Np pairs at 3.89 Å, none at 6.49 Å and none at 7.40 Å)", "energy_meV_per_magnetic_atom": -6.8}, {"order": "spins opposed in all of the Np–Np pairs at 3.89 Å, half at 6.49 Å and all at 7.40 Å", "energy_meV_per_magnetic_atom": -6.2}, {"order": "spins opposed in all of the Np–Np pairs at 3.89 Å, all at 6.49 Å and none at 7.40 Å", "energy_meV_per_magnetic_atom": -5.7}, {"order": "spins opposed in half of the Np–Np pairs at 3.89 Å, half at 6.49 Å and all at 7.40 Å", "energy_meV_per_magnetic_atom": -3.3}, {"order": "parallel spins", "energy_meV_per_magnetic_atom": 0}]}, "structure": {"cell": {"a": 7.403, "b": 7.774, "c": 10.662}, "sites": [["K", "4e", 0, 0.25, 0.5778], ["Np", "4a", 0, 0, 0], ["Ta", "4c", 0.25, 0.25, 0.25], ["O", "4e", 0, 0.25, 0.3075], ["O", "4e", 0, 0.25, 0.9273], ["O", "16j", 0.1975, 0.0679, 0.1239]], "relaxed_in": "r²SCAN", "starting_structure": "a calculated one from the Alexandria database"}, "ground_state": {"method": "r²SCAN", "program": "dft", "energy_above_hull_meV_per_atom": 61}, "notes_on_the_results": {"notes": ["By their coarse meshes of k-points, the list's energies can be several meV off.", "Spins are opposed in all of the Np–Np pairs at 3.89 Å. The spins form alternating (010) layers, 3.9 Å apart.", "This is the lowest state found from nine collinear starts. The list's distances and energies, per Np, are from rougher runs with fewer k-points, on the structure relaxed from parallel spins. With the full k-points, and relaxed only where that promised a gain, this state lies 6.8 meV per Np below parallel spins. Relaxing this order promised next to no gain, so its structure is the one to which the parallel start relaxed. The list leaves out further states, from −3.2 up.", "The ground state's band edges weren't searched for again with spin–orbit coupling, so its gap with that may be too wide."]}}